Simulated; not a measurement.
{"formula": "BeGeN2", "space_group": "I-42d", "property": "surface energy and band edges", "of": {"face": "(0 0 1)", "terminations": ["BeGe, with 2 N at 1.05 Å beneath it as cut", "2 N, with BeGe at 1.05 Å beneath it as cut"]}, "method": {"name": "r²SCAN on a slab", "program": "dft"}, "notes": ["The cut breaks 11.5 Be–N (1.77 Å) and 11.5 Ge–N (1.86 Å) bonds per nm², for the two new faces together.", "The slab's two sides differ, so its energy and stress are their means, and any pair of numbers is in the order of the terminations.", "The slab is bare and stoichiometric. A learned potential (PET-OMat) chose its cut.", "The remaining notes are on the crystal's structure and ground state.", "The gap in r²SCAN is typically 20 to 30% too narrow, by our tests."], "caution": "Some of these results are doubtful; see the notes after them.", "structure": {"cell": {"a": 4.177, "c": 8.429}, "sites": [["Be", "4a", 0, 0, 0], ["Ge", "4b", 0, 0, 0.5], ["N", "8d", 0.2321, 0.25, 0.125]], "relaxed_in": "r²SCAN", "starting_structure": "a calculated one from the Alexandria database", "slab": {"atoms": 40, "thickness_A": 21.1, "surface_cell": {"a": 4.18, "b": 4.18, "gamma": 90.0}}}, "values": {"mean_surface_energy_J_per_m2": null, "ionisation_energy_eV": null, "electron_affinity_eV": null}, "ground_state": {"method": "r²SCAN", "program": "dft", "energy_above_hull_meV_per_atom": 0, "magnetic_order": "none"}, "notes_on_the_results": {"notes": ["As cut, the slab has an electric field inside, from a polar cut or from charge that passes between its sides, and it wasn't relaxed. Another termination of this face needn't have one. Such a field tilts a slab's levels, and makes its energy depend on its thickness. So its figures are unreliable, and none is given as a value."], "on_the_method": {"known_error": "None applies, since it gives no value."}}, "run_times": {"this_property": ["The learned potential PET-OMat, first guess at the structure, which DFT may not use (8 atoms): 7 s on 4 vCPUs (Intel Xeon).", "The learned potential PET-OMat, screening and relaxations of candidate slabs, 4 runs (at most 128 atoms): from 34 s (1 face) to 4.2 min (13 faces) on 16 vCPUs, summing to 7.7 min.", "r²SCAN relaxation in a fixed cell, 5 runs (cell with vacuum): from 9 s (32 atoms, 16 k-points, 5 steps) to 66 s (80 atoms, 36 k-points, 5 steps) on 16 vCPUs, summing to 2.8 min.", "r²SCAN single point, 10 runs: from 4 s (8 atoms, 144 k-points) to 58 s (8 atoms, 2,970 k-points) on 4 vCPUs, summing to 4.2 min.", "r²SCAN single point, 14 runs: from 9 s (48 atoms, 16 k-points, cell with vacuum) to 2.6 min (80 atoms, 78 k-points, cell with vacuum) on 16 vCPUs, summing to 12 min.", "r²SCAN single point with band energies, 2 runs (cell with vacuum): 24 s (48 atoms, 16 k-points, bands at 38 k-points) and 99 s (80 atoms, 78 k-points, bands at 21 k-points) on 16 vCPUs (AMD EPYC).", "r²SCAN single point with band energies, 2 runs (8 atoms, bands at 1 k-point): 3 s (75 k-points) and 9 s (5×5×5 k-mesh) on 4 vCPUs.", "HSE06 single point with band energies (8 atoms, 75 k-points, bands at 1 k-point): 7 s on 16 vCPUs (AMD EPYC).", "HSE06 single point, 2 runs (cell with vacuum): 21 s (32 atoms, 9 k-points) and 76 s (48 atoms, 15 k-points) on 16 vCPUs (AMD EPYC).", "Together these used 7.3 vCPU-hours.", "These runs were for 6 cuts of its faces together."]}}